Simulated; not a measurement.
{"material": "amorphous TeO₂", "defect": "As in place of Te", "method": "These results are calculated by density functional theory, in the hybrid HSE06 unless a key names another functional. The film is modelled by 6 periodic cells, with no surface, which were chosen from 8 for a low energy and a wide gap. First the learned potential PET-MAD-S 1.6 quenched them from the melt at about 50 K/ps, with springs to keep hot anions from pairing. r²SCAN then aged each by keeping whichever of over 100 local disturbances lowered it, and r²SCAN+rVV10 relaxed it to zero stress. Plain r²SCAN then relaxed its atoms once more. Each site is a random Te atom of a cell. The film only relaxes about the defect, and isn't melted or annealed with it, so an impurity that was there during growth may be bonded otherwise. Our plane-wave PAW DFT code relaxed each charge at fixed volume and spin, first in r²SCAN (500 eV) from distorted starts and from the neighbouring charges' structures, and then in HSE06 (450 eV) from the best of those, at Γ. Spin–orbit coupling and zero-point motion are left out. Charged cells have Kumagai and Oba's correction, and vertical levels that of Gake et al., both in our own code, with the film's dielectric constants from perturbation theory in r²SCAN, at Γ in one to three of its cells.", "known_error": "In our tests, mostly on vacancies, H and main-group guests in oxides and nitrides, a site's thermodynamic level in HSE06 moved by 0.05 eV in VASP at the same structures (root mean square), by 0.2 in a cell four times as large, and by 0.2 with 60% more starts, which moved a mean of six sites by 0.1. Most hardly moved, and a few by 1 eV or more. Those starts moved HSE06's vertical levels by 0.4 eV, and formation energies in both HSE06 and r²SCAN by 0.2, apart from two sites in Si₃N₄. Where we compared them, HSE06's gaps of such cells lay from about 1.5 eV under measured ones (SiO₂ and AlN) to about 1 over (Nb₂O₅), so whether a level near an edge is in a real film's gap isn't settled.", "check_against_measurements": "In HSE06, eleven vertical levels in amorphous oxides were 0.9 eV from measured absorption, photoemission and detrapping energies (root mean square), which misses our bar of 0.6, though an absorption also has the attraction that these leave out. The error in a change was 1.2 eV, against 2.1 for predicting none. HSE06's thermodynamic levels in two silicate glasses failed against redox potentials in melts: under 80% of pairs were in order, and changes were worse than predicting none. A melt compensates each charge and these cells don't, and the errors follow the defect's charge, by about 1 eV for each unit.", "definitions": "A level is the Fermi level at which two relaxed charges are equal in energy, whatever barrier lies between them. A vertical level keeps the atoms of its first charge, and has no attraction between electron and hole. Each method's edges are its own highest filled and lowest empty levels of the same cell with nothing added. They can be tail states, and they and the film's own traps can lie on the miscoordinated atoms that a fast quench leaves. U is the level at which a charge gains an electron less that at which it loses one. It is given only at sites where every carrier is on or beside the defect, and the spin on the As changes in both steps with no bond between anions made or broken, so its mean needn't be the difference of the mean levels. A carrier counts as spread if under about half of it lies in a sphere of 15 atoms' volume. So small a cell can't hold a shallow, hydrogen-like state. A state with no unpaired electron is spin-restricted. Each method has its own state of each charge, which is the lowest that it found, except that one with a spread carrier has to be 0.7 eV lower to count, and one with a carrier trapped elsewhere 0.5 eV. Charges that weren't tried can be lower, as the film itself can trap further carriers. A bond is any contact within 0.45 Å of the covalent radii's sum that no third atom bridges at over 80°. Formation energies have the Fermi level at the method's own valence edge, and exchange atoms with black As and trigonal Te. They leave out what the glass itself gained, where undoing the defect shows a gain. If the As held all the change, its formal valence would be the charge plus 4. An atom's spin or share is that in its Voronoi cell.", "charges_tried": ["+1", "0", "−1"], "site": "2 of 6", "place_angstrom": [4.78, 7.26, 2.29], "bonds_of_the_Te_that_was_there_in_r2scan": "O at 1.86, O at 1.94, O at 1.99, O at 2.18 Å", "the_host_cells_atoms_by_number_of_bonds_in_r2scan": {"O": {"1": 3, "2": 61, "3": 4}, "Te": {"3": 4, "4": 23, "5": 7}}, "structure_before_relaxing_made_from_the_r2scan_host": {"lattice_angstrom": [[11.875, -0.274, -0.096], [-0.276, 11.321, -0.369], [-0.094, -0.368, 12.148]], "positions_angstrom": {"O1": [9.17, 8.44, 3.34], "O2": [10.8, 4.76, 4.4], "O3": [7.98, 9.29, 10.76], "O4": [1.72, 1.35, 4.71], "O5": [10.44, 8.82, 9.7], "O6": [8.08, 7.05, 5.63], "O7": [1.74, 7.91, 6.35], "O8": [5.51, 1.97, 8.51], "O9": [10.52, 5.66, -0.03], "O10": [5.07, 6.72, 0.19], "O11": [6.28, 2.93, 11.0], "O12": [9.37, 10.06, 1.0], "O13": [4.17, 10.46, 2.33], "O14": [7.7, 7.61, 0.22], "O15": [1.58, 10.62, 2.7], "O16": [9.9, 0.14, 11.17], "O17": [0.99, 3.22, 6.39], "O18": [2.23, 3.52, 2.5], "O19": [8.88, -0.44, 8.78], "O20": [7.36, 4.9, 0.74], "O21": [0.76, 5.77, 2.8], "O22": [0.25, 9.66, 0.37], "O23": [8.53, 2.53, 0.25], "O24": [11.3, 3.49, 1.81], "O25": [9.16, 2.51, 4.29], "O26": [6.37, 0.88, 1.3], "O27": [0.35, 1.1, 0.58], "O28": [8.55, 2.21, 9.59], "O29": [0.3, 5.45, 7.47], "O30": [3.61, 11.14, 4.86], "O31": [8.28, 4.85, 3.25], "O32": [1.96, 0.86, 10.49], "O33": [6.3, 7.31, 8.41], "O34": [2.4, 10.84, -0.3], "O35": [9.06, -0.07, 3.71], "O36": [6.24, 4.85, 7.01], "O37": [5.52, 9.55, 0.29], "O38": [9.56, 2.47, 6.93], "O39": [11.2, 7.95, 7.11], "O40": [9.17, 9.71, 5.78], "O41": [3.91, 3.78, 5.82], "O42": [6.52, 9.47, 6.56], "O43": [0.54, 4.77, 10.27], "O44": [11.07, 10.39, 7.67], "O45": [6.29, 0.84, 3.87], "O46": [3.74, 2.68, 10.6], "O47": [1.04, 10.4, 5.82], "O48": [3.45, 1.93, 0.84], "O49": [1.85, 7.15, 0.04], "O50": [6.03, 10.06, 9.38], "O51": [10.93, 2.6, 11.46], "O52": [3.94, 6.44, 6.24], "O53": [4.9, 3.08, 2.72], "O54": [6.54, 3.3, 4.79], "O55": [8.67, 6.76, 9.83], "O56": [5.05, 7.75, 4.2], "O57": [4.21, 10.77, 7.48], "O58": [4.13, 5.55, 2.65], "O59": [2.5, 7.72, 3.89], "O60": [6.91, 4.81, 9.49], "O61": [3.84, 7.98, 10.49], "O62": [1.45, 7.14, 9.38], "O63": [10.05, 4.32, 8.85], "O64": [6.67, 6.88, 2.59], "O65": [2.94, 1.52, 7.27], "O66": [0.37, 8.28, 2.51], "O67": [1.61, 5.4, 5.06], "O68": [11.09, 0.78, 5.24], "Te69": [2.08, 4.7, 6.76], "Te70": [0.09, 4.82, 0.13], "Te71": [6.03, 10.66, 1.96], "Te72": [0.67, 7.16, 4.13], "Te73": [8.23, 6.32, 1.64], "Te74": [3.58, 8.12, 5.48], "Te75": [1.05, 1.15, 6.46], "Te76": [11.56, 5.77, 9.03], "Te77": [0.85, 9.36, 7.4], "Te78": [3.68, 0.81, 11.28], "Te79": [3.72, 3.85, 1.44], "Te80": [10.1, 9.98, 2.67], "Te81": [9.26, 0.92, 5.47], "Te82": [10.19, 2.45, 8.7], "Te83": [7.76, 8.7, 4.92], "Te84": [10.34, 1.6, 0.57], "Te85": [5.13, 3.48, 9.51], "Te86": [4.66, 0.97, 6.77], "Te87": [5.34, 4.9, 5.34], "Te88": [9.64, 9.16, 7.8], "Te89": [7.59, 5.99, 8.17], "Te90": [9.02, 4.38, 4.88], "Te91": [9.47, 8.36, -1.06], "Te92": [6.72, 2.46, 2.99], "Te93": [8.04, -0.22, 10.44], "Te94": [0.83, -0.55, 11.47], "Te95": [0.47, 3.98, 3.51], "Te96": [8.08, 3.63, 11.23], "Te97": [1.73, 9.13, 1.4], "Te98": [5.32, 9.12, 7.94], "Te99": [5.81, 7.73, 11.31], "Te100": [2.72, 6.45, 10.64], "Te101": [3.21, 0.54, 3.6], "As102": [4.78, 7.26, 2.29]}}, "gap_in_hse06_ev": 3.9, "gap_in_r2scan_ev": 3.06, "levels": [{"charges": "+1/0", "above_valence_edge_in_hse06_ev": 2.75, "below_conduction_edge_in_hse06_ev": 1.15, "above_valence_edge_in_r2scan_ev": 2.13}, {"charges": "0/−1", "above_valence_edge_in_hse06_ev": 1.15, "below_conduction_edge_in_hse06_ev": 2.75, "above_valence_edge_in_r2scan_ev": 0.65}, {"charges": "+1/−1", "above_valence_edge_in_hse06_ev": 1.95, "below_conduction_edge_in_hse06_ev": 1.95, "above_valence_edge_in_r2scan_ev": 1.39}], "vertical_levels": [{"from_charge": "0", "to_charge": "+1", "above_valence_edge_in_hse06_ev": 0.18, "below_conduction_edge_in_hse06_ev": 3.72}, {"from_charge": "0", "to_charge": "−1", "above_valence_edge_in_hse06_ev": 2.88, "below_conduction_edge_in_hse06_ev": 1.01}], "u_by_charge_in_hse06_ev": {"0": -1.6}, "states_in_hse06": [{"charge": "+1", "unpaired_electrons": 0, "lowest_of_the_charges_tried_at_fermi_levels": "below 1.95 eV", "formation_energy_in_r2scan_ev": -2.05, "correction_included_in_hse06_ev": -0.03, "bonds_of_the_added_As": "O at 1.66, O at 1.66, O at 1.71, O at 1.71 Å", "unpaired_electrons_tried_in_either_method": [0], "starts": {"HSE06": 1, "r²SCAN": 7}, "largest_force_ev_per_angstrom": 0.054, "relaxed_positions_of_atoms_that_moved_over_0.15_angstrom": {"O2": [10.88, 4.61, 4.53], "O6": [8.23, 6.93, 5.54], "O7": [1.9, 8.13, 6.32], "O9": [10.38, 5.58, 0.12], "O10": [4.91, 7.16, 0.73], "O13": [4.09, 10.71, 2.2], "O14": [7.54, 7.74, 0.49], "O17": [1.22, 3.33, 6.43], "O26": [6.48, 0.97, 1.46], "O30": [3.59, 11.28, 4.73], "O31": [8.59, 4.75, 3.08], "O33": [6.23, 7.27, 8.64], "O37": [5.62, 9.87, 0.25], "O41": [3.96, 3.97, 5.83], "O42": [6.55, 9.15, 6.58], "O43": [0.44, 4.86, 10.37], "O47": [1.08, 10.56, 5.93], "O49": [1.66, 7.22, 0.11], "O52": [4.16, 6.8, 5.95], "O54": [6.59, 3.45, 4.75], "O55": [8.58, 6.72, 10.01], "O56": [4.88, 8.2, 3.38], "O57": [4.27, 10.64, 7.25], "O59": [2.39, 7.76, 3.78], "O61": [3.79, 7.96, 10.74], "O64": [6.76, 6.53, 2.78], "Te69": [2.17, 4.88, 6.73], "Te71": [5.95, 10.72, 2.09], "Te74": [3.52, 8.36, 5.23], "Te83": [7.88, 8.6, 4.92], "Te99": [5.84, 7.89, 11.56], "Te100": [2.63, 6.51, 10.78], "Te101": [3.05, 0.63, 3.53], "As102": [5.12, 6.88, 2.41]}}, {"charge": "0", "unpaired_electrons": 1, "carriers": "on or beside the defect", "formation_energy_in_r2scan_ev": 0.08, "bonds_of_the_added_As": "O at 1.70, O at 1.77, O at 1.81, O at 1.95 Å", "atoms_with_most_spin": [{"atom": "As102", "spin": 0.37}, {"atom": "O10", "spin": 0.23, "from_the_added_atom_angstrom": 1.9, "bonds": "Te at 1.92, As at 1.95 Å"}, {"atom": "O56", "spin": 0.21, "from_the_added_atom_angstrom": 1.8, "bonds": "As at 1.81, Te at 2.01 Å"}], "unpaired_electrons_tried_in_either_method": [1], "starts": {"HSE06": 1, "r²SCAN": 13}, "largest_force_ev_per_angstrom": 0.034, "relaxed_positions_of_atoms_that_moved_over_0.15_angstrom": {"O10": [5.02, 6.83, 0.41], "O17": [1.13, 3.27, 6.38], "O31": [8.43, 4.78, 3.16], "O42": [6.49, 9.33, 6.53], "O52": [4.01, 6.57, 6.11], "O56": [5.01, 7.91, 3.94], "O64": [6.7, 6.72, 2.65], "Te74": [3.59, 8.2, 5.33], "As102": [4.99, 7.05, 2.35]}}, {"charge": "−1", "unpaired_electrons": 0, "carriers": "on or beside the defect", "lowest_of_the_charges_tried_at_fermi_levels": "above 1.95 eV", "formation_energy_in_r2scan_ev": 0.73, "correction_included_in_hse06_ev": 0.18, "bonds_of_the_added_As": "O at 1.76, O at 1.78, O at 1.82 Å", "unpaired_electrons_tried_in_either_method": [0, 2], "starts": {"HSE06": 1, "r²SCAN": 16}, "largest_force_ev_per_angstrom": 0.043, "relaxed_positions_of_atoms_that_moved_over_0.15_angstrom": {"O8": [5.56, 2.07, 8.38], "O10": [4.75, 6.68, -0.26], "O14": [7.37, 7.64, 0.32], "O17": [0.89, 3.17, 6.5], "O26": [6.27, 0.82, 1.18], "O31": [8.51, 4.73, 3.0], "O32": [2.02, 0.74, 10.64], "O34": [2.33, 10.71, -0.06], "O37": [5.25, 9.54, 0.26], "O48": [3.41, 2.1, 0.83], "O54": [6.77, 3.38, 4.63], "O55": [8.52, 6.8, 9.89], "O61": [3.76, 8.08, 10.28], "O64": [6.63, 6.58, 2.73], "O68": [11.07, 0.72, 5.39], "Te69": [1.94, 4.67, 6.81], "Te71": [5.89, 10.62, 1.84], "Te78": [3.74, 0.93, 11.36], "Te79": [3.74, 4.04, 1.57], "Te90": [8.95, 4.3, 4.74], "Te99": [5.65, 7.77, 11.25], "As102": [4.92, 7.16, 2.46]}}]}